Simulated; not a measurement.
{"formula": "Ca7Mg2N6", "space_group": "C2/m", "property": "refractive index and optical absorption", "method": {"name": "r²SCAN by independent particles, moved to HSE06's gap, without excitons, local fields, phonons or spin–orbit coupling", "program": "dft", "known_error": "In our tests on 54 crystals with direct gaps over 1.2 eV, it missed the refractive index measured below the gap by 3% on average, while Abbe numbers were about a quarter too high, and absorption near the edge was often only half the measured."}, "notes": ["The onsets share the error of HSE06's gap. In our tests on 150 semiconductors to which it gave 1 to 4 eV, HSE06 missed the measured gap by 0.3 eV on average, and was up to about 1 eV too narrow in ionic ones.", "The remaining notes are on the crystal's structure and ground state.", "The gap in r²SCAN is typically 20 to 30% too narrow, by our tests."], "values": {"refractive_index_at_long_wavelengths": 2.32, "electronic_permittivity": 5.39, "refractive_index_at_589_nm": 2.55, "refractive_index_at_589_nm_by_polarisation": {"along b": 2.44, "at 31° from a": 2.51, "at 27° from c": 2.68}, "birefringence_at_long_wavelengths": 0.131, "birefringence_at_589_nm": 0.232, "abbe_number": null, "onset_of_direct_absorption_at_1_per_μm_eV": 2.31, "onset_above_band_gap_eV": 0.19, "onset_of_direct_absorption_at_10_per_μm_eV": 3.09, "direct_absorption_at_589_nm_per_μm": 0, "efficiency_of_an_ideal_solar_cell_0.5_μm_thick_by_direct_absorption_percent": 15.4}, "structure": {"cell": {"a": 6.076, "b": 12.546, "c": 6.393, "beta": 94.23}, "sites": [["Ca", "2a", 0, 0, 0], ["Ca", "4h", 0, 0.123, 0.5], ["Ca", "8j", 0.1515, 0.328, 0.8261], ["Mg", "4i", 0.3786, 0, 0.6721], ["N", "4i", 0.2568, 0, 0.3416], ["N", "8j", 0.2412, 0.3554, 0.1966]], "relaxed_in": "r²SCAN", "starting_structure": "a calculated one from the Alexandria database"}, "ground_state": {"method": "r²SCAN", "program": "dft", "energy_above_hull_meV_per_atom": 81, "magnetic_order": "none"}, "notes_on_the_results": {"notes": ["Every transition is moved up by 0.50 eV, which makes the least direct gap 2.18 eV, as in HSE06. The band gap in HSE06 is 2.12 eV, and without phonons nothing is absorbed between the two.", "The transition across r²SCAN's least direct gap, at Γ, is allowed: its Kane energy 2|p|²/m is 1.09 eV, as a mean over polarisations.", "Some polarisation reaches 1 per μm at 2.20 eV, and at 2.61 eV all of them do, a spread of 0.41 eV. The first polarisation lies at 44° from a and the last along b, 90° apart.", "Up to 9 eV, the mean ε₂, smoothed by 0.1 eV, has a peak of 7.5 at 4.5 eV.", "The mean index rises by 0.2274 from 656 to 486 nm, for an Abbe number of 6.8, which doesn't count, since the crystal absorbs at or near those wavelengths.", "Sunlight (AM1.5G) offers 12.1 mA/cm² above the band gap of 2.12 eV, of which a film 500 nm thick on a mirror, with no reflection at its front, absorbs 9.3 by direct transitions. With only the radiative loss of a perfect absorber with that gap, a film's efficiency would be 15.4%."]}, "run_times": {"this_property": ["HSE06 single point with band energies (15 atoms, 36 k-points, bands at 4 k-points): 13 s on 16 vCPUs (AMD EPYC).", "r²SCAN single point with independent-particle optics (15 atoms, 81 k-points, 145 bands, k·p interpolation between the k-points): 81 s on 4 vCPUs (AMD EPYC).", "r²SCAN single point with independent-particle optics (15 atoms, 81 k-points, 1 k-point for the optics, 58 empty bands): 24 s on 4 vCPUs (AMD EPYC).", "Together these used 10 vCPU-minutes."]}}